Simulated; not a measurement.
{"formula": "CaIrIn4", "space_group": "Cmcm", "property": "electric field gradients and quadrupole couplings", "method": {"name": "r²SCAN", "program": "dft", "known_error": "These runs use's own PAW data, which differ from the ground state's."}, "notes": ["The gradients are for atoms at rest. Vzz is the tensor's principal value of largest size. A coupling is the size of eQVzz/h, for the isotope's tabulated quadrupole moment Q (Stone, IAEA, INDC(NDS)-0833, 2021). A site's number counts its element's sites in the structure's order.", "Spin–orbit coupling is left out, which can move the gradients at and beside Ir and In. In our tests it moved some heavy elements' by next to nothing, and Bi's in Bi₂Se₃ by over half."], "caution": "Some of these results are doubtful; see the notes after them.", "structure": {"cell": {"a": 4.44, "b": 16.774, "c": 7.53}, "sites": [["Ca", "4c", 0, 0.3692, 0.25], ["Ir", "4c", 0, 0.7261, 0.25], ["In", "4a", 0, 0, 0], ["In", "4c", 0, 0.5663, 0.25], ["In", "8f", 0, 0.1842, 0.0478]], "relaxed_in": "r²SCAN", "starting_structure": "a calculated one from the Alexandria database"}, "values": {"sites": {"Ca": {"Vzz_1e21_V_per_m2": 2.64, "asymmetry": 0.01, "isotope": "43Ca", "quadrupole_coupling_size_MHz": 2.6, "highest_NQR_line_MHz": 0.558}, "Ir": {"Vzz_1e21_V_per_m2": -6.74, "asymmetry": 0.92, "Vzz_axis": "along b (towards a neighbouring In)", "isotope": "191Ir", "quadrupole_coupling_size_MHz": 133, "highest_NQR_line_MHz": 75.3}, "In1": {"Vzz_1e21_V_per_m2": -9.27, "asymmetry": 0.73, "isotope": "115In", "quadrupole_coupling_size_MHz": 173, "highest_NQR_line_MHz": 27.6}, "In2": {"Vzz_1e21_V_per_m2": -20.8, "asymmetry": 0.1, "isotope": "115In", "quadrupole_coupling_size_MHz": 388, "highest_NQR_line_MHz": 64.7}, "In3": {"Vzz_1e21_V_per_m2": 9.78, "asymmetry": 0.68, "isotope": "115In", "quadrupole_coupling_size_MHz": 183, "highest_NQR_line_MHz": 29.3}}}, "ground_state": {"method": "r²SCAN", "program": "dft", "energy_above_hull_meV_per_atom": 24, "magnetic_order": "none"}, "notes_on_the_results": {"notes": ["At Ir, a coarser mesh of k-points changes the gradient by 8%.", "By Löwdin's projections in the DFT code, Ir's d orbitals hold 8.26 electrons, and dxy + dx²−y² − (dxz + dyz)/2 − dz² is +0.02, with z along the axis of Vzz. These counts move charge from anions to cations, so they compare only between sites with like neighbours, and to about 0.03 electron. A positive imbalance makes Vzz more positive, but uneven p orbitals, which aren't counted, often outweigh it.", "The gradient at Ir is less sure than the known error says.", "At Ca, In1, In2 and In3, a coarser mesh of k-points may change the gradient by up to a quarter, or by 0.04 × 10²¹ V/m² where it is small.", "Where the asymmetry is near 1, Vzz's sign and axis say little.", "The remaining notes are on the crystal's structure and ground state.", "The crystal lies 24 meV per atom above another structure of this formula, one from the Materials Project in space group Pmma."]}, "run_times": {"this_property": ["r²SCAN single point with electric field gradients (12 atoms, 756 k-points): 79 s on 4 vCPUs (Intel Xeon).", "r²SCAN single point with electric field gradients on a coarser k-mesh as a check (12 atoms, 360 k-points): 38 s on 4 vCPUs (Intel Xeon).", "r²SCAN single point (12 atoms, 360 k-points): 24 s on 16 vCPUs (Intel Xeon).", "Together these used 14 vCPU-minutes."]}}